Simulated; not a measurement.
{"formula": "SiC", "space_group": "P6_3mc", "property": "point defect", "of": {"defect": "interstitial H"}, "method": {"name": "r²SCAN supercell at one k-point, searched from several starting structures in PBEsol, corrected for its size, and set against HSE06's band edges", "program": "VASP 6.6.1, with our DFT code for the band edges and the permittivity, and pydefect 0.10.1 for the correction", "known_error": "Hydrogen's levels were 0.07 eV from measured ones on average in eight semiconductors; formation energies were 0.5 eV off for Schottky and Frenkel pairs, nearly all in halides, and a like calculation of neutral oxygen vacancies was 0.8 eV off."}, "notes": ["Charges from +1 to −1 were calculated, in a supercell of 288 atoms whose images lie 9.2 Å apart. There, at one mean-value k-point, away from Γ, VASP relaxed twelve defect structures with PBEsol, and then, with r²SCAN, the best at each charge that the defect held. A relaxation stops, often at its first step in the second functional, once it is predicted to gain under 4 meV more in the first or 8 meV in the second, and that gain is counted. One that runs out of steps may have up to 50 meV left. The size correction (after Kumagai and Oba) uses a static permittivity of 9.8 to 10.3 by axis.", "H₂ is taken as no richer than at 1000 K and 1 bar, and all else is at 0 K.", "Only its likeliest places were calculated, so a lower one may have been missed. Only the nearest neighbours are listed, so longer bonds may be left out. HSE06 often makes so wide a gap too narrow, by a few tenths of an eV or, in the widest, by over 2 eV, so levels may lie further from one edge or both than is given, and one just inside the true gap may be missed. The edges' error also passes into the formation energies of charged states, and of those with a shallow or localised carrier.", "The remaining notes are on the crystal's structure and ground state.", "The gap in r²SCAN is typically 20 to 30% too narrow, by our tests."], "caution": "The crystal's structure or ground state is in some doubt; see the notes after the results.", "structure": {"cell": {"a": 3.078, "c": 40.289}, "sites": [["Si", "2a", 0, 0, 0], ["Si", "2a", 0, 0, 0.125], ["Si", "2a", 0, 0, 0.2501], ["Si", "2b", "1/3", "2/3", 0.0625], ["Si", "2b", "1/3", "2/3", 0.3125], ["Si", "2b", "1/3", "2/3", 0.4376], ["Si", "2b", "1/3", "2/3", 0.6876], ["Si", "2b", "1/3", "2/3", 0.8751], ["C", "2a", 0, 0, 0.0469], ["C", "2a", 0, 0, 0.1719], ["C", "2a", 0, 0, 0.297], ["C", "2b", "1/3", "2/3", 0.1095], ["C", "2b", "1/3", "2/3", 0.3594], ["C", "2b", "1/3", "2/3", 0.4844], ["C", "2b", "1/3", "2/3", 0.7346], ["C", "2b", "1/3", "2/3", 0.9221]], "relaxed_in": "r²SCAN", "starting_structure": "a calculated one from the Materials Project"}, "values": {"host_band_gap_eV": 2.87, "stable_charges": [1, -1], "transition_levels": [{"charges": "+1/-1", "above_valence_band_eV": 1.86, "below_conduction_band_eV": 1.01}], "formation_energy_with_fermi_level_at_valence_band_top_eV": {"+1": 1.31, "0": 3.74, "-1": 5.03}, "formation_energy_with_fermi_level_in_mid_gap_eV": 2.75, "growth_for_these_energies": {"favours_the_defect": "most", "chemical_potentials_from_elements_at_0_K_eV": {"H": -0.71}, "in_equilibrium_with": ["H₂ gas at 1000 K and 1 bar"]}}, "ground_state": {"method": "r²SCAN", "program": "our DFT code", "energy_above_hull_meV_per_atom": 0, "magnetic_order": "none"}, "notes_on_the_results": {"notes": ["Aligned by the mean electrostatic potential, HSE06's valence-band top lies 0.49 eV below r²SCAN's, and its conduction-band bottom 0.03 eV above r²SCAN's, whose gap is 2.35 eV with the supercell's settings. Unless it is said below, a deep level stays put while those edges move, so its depth changes by that edge's shift.", "The level (+1/−1) takes more than one electron at once (negative U), and there the charge 0 lies 0.57 eV higher.", "At a charge of +1, it has 1 C at 1.12 Å. At a charge of −1, it has 4 Si at 1.77 to 1.82 Å.", "The remaining notes are on the crystal's structure and ground state.", "One structure of this formula that might lie lower, SiC (a second form in space group R3m, with 98 atoms in its primitive cell), went uncalculated, so the energy above the hull may be too low."]}, "run_times": {"this_property": ["Our DFT code, r²SCAN single point (32 atoms, 64 k-points): 8 s on 4 vCPUs (AMD EPYC).", "Our DFT code, HSE06 single point (32 atoms, 64 k-points): 62 s on 16 vCPUs (AMD EPYC).", "Our DFT code, r²SCAN single point with band energies (32 atoms, 100 k-points, bands at 4 k-points): 11 s on 4 vCPUs (AMD EPYC).", "Our DFT code, r²SCAN DFPT Γ-point phonons, permittivity and Born charges with their ground state (32 atoms, 64 k-points, further k-points of its own for the field's response): 94 s on 16 vCPUs (AMD EPYC).", "pydefect, finite-size charge corrections, 12 runs: 3 to 5 s each on 4 vCPUs, summing to 47 s.", "Its runs, timed or not, include those on the perfect crystal, and any on an element, but not those behind its hull of competing phases."]}}